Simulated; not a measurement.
{"formula": "Ba6Mo3O14", "space_group": "P3", "property": "surface energy and band edges", "of": {"face": "(1 0 -1 0)", "terminations": ["O, with O at 0.61 Å and BaMoO at 1.11 Å beneath it as cut", "O, with O at 0.63 Å and BaMoO at 1.11 Å beneath it as cut"]}, "method": {"name": "r²SCAN+U (U = 2.7 eV on Mo) on a slab", "program": "dft"}, "notes": ["The cut breaks 16.1 Ba–O (2.79 to 3.07 Å) bonds per nm², for the two new faces together.", "The slab's two sides differ, so its energy and stress are their means, and any pair of numbers is in the order of the terminations.", "In the slab's middle, the orbitals that have a U started from the crystal's own filling. Near its faces they went on from a thinner slab's, which had started from that too. The free atoms were slightly shaken. The outer ions' other fillings weren't searched, and one may lie lower.", "The slab is bare and stoichiometric. A learned potential (PET-OMat) chose its cut and starting positions, from which r²SCAN+U relaxed it, with its middle held.", "The remaining notes are on the crystal's structure and ground state.", "The gap in r²SCAN+U may be too narrow, but a U on Mo or W can also open a gap in a crystal that is really a metal.", "r²SCAN+U can choose the wrong magnetic order, or give one to a crystal that really has none."], "caution": "Some of these results are doubtful; see the notes after them.", "values": {"mean_surface_energy_J_per_m2": null, "ionisation_energy_eV": null, "electron_affinity_eV": null}, "structure": {"cell": {"a": 9.783, "c": 5.071}, "sites": [["Ba", "3d", 0.0044, 0.4312, 0], ["Ba", "3d", 0.3286, 0.2317, 0.5405], ["Mo", "1a", 0, 0, 0.0934], ["Mo", "1b", "1/3", "2/3", 0.5609], ["Mo", "1c", "2/3", "1/3", 0.2677], ["O", "1a", 0, 0, 0.7437], ["O", "1b", "1/3", "2/3", 0.212], ["O", "3d", 0.0597, 0.1917, 0.213], ["O", "3d", 0.2009, 0.7247, 0.685], ["O", "3d", 0.4618, 0.2741, 0.0516], ["O", "3d", 0.523, 0.1281, 0.4831]], "relaxed_in": "r²SCAN+U (U = 2.7 eV on Mo)", "starting_structure": "a calculated one from the Alexandria database", "slab": {"atoms": 138, "thickness_A": 25.4, "surface_cell": {"a": 9.78, "b": 10.14, "gamma": 90.0}}}, "ground_state": {"method": "r²SCAN+U", "program": "dft", "energy_above_hull_meV_per_atom": 94, "magnetic_order": "antiferromagnetic", "kind_of_order_is_decided_in_this_method": false}, "notes_on_the_results": {"notes": ["Those differ slightly, which adds to the error of any difference between the runs, and can by itself fail a check.", "The slab, or the cell that it's set against, may not have kept the crystal's state of spins and orbitals. So its figures are unreliable, and none is given as a value.", "The remaining notes are on the crystal's structure and ground state.", "Started from a learned potential's guess instead, DFT relaxes the crystal into another form, with space group P1 and 18.38 Å³ per atom, which is 5 meV per atom lower."], "on_the_method": {"known_error": "None applies, since it gives no value."}}, "run_times": {"this_property": ["The learned potential PET-OMat, first guess at the structure, which DFT may not use (46 atoms): 17 s on 4 vCPUs (AMD EPYC).", "The learned potential PET-OMat, screening and relaxations of candidate slabs, 6 runs: from 14 s (at most 96 atoms) to 15 min (at most 200 atoms, 8 faces) on 16 vCPUs (AMD EPYC), summing to 39 min.", "r²SCAN+U single point, 3 runs (spin-polarised, cell with vacuum): from 47 min (138 atoms, 9 k-points) to 3.0 h (230 atoms, 6 k-points) on 32 vCPUs, summing to 5.3 h.", "r²SCAN+U single point, 10 runs (spin-polarised): from 22 s (46 atoms, 18 k-points) to 5.2 min (138 atoms, 6 k-points, cell with vacuum) on 16 vCPUs (AMD EPYC), summing to 23 min.", "r²SCAN+U single point, 2 runs (spin-polarised, cell with vacuum): 18 min (230 atoms, 6 k-points) and 60 min (138 atoms, 36 k-points) on 32 vCPUs (AMD EPYC).", "r²SCAN+U relaxation in a fixed cell, 5 runs (spin-polarised): from 2.4 min (46 atoms, 20 k-points, 9 steps) to 8.9 min (138 atoms, 4 k-points, cell with vacuum, 7 steps) on 16 vCPUs (AMD EPYC), summing to 24 min.", "r²SCAN+U relaxation in a fixed cell, 2 runs (spin-polarised, cell with vacuum): 17 min (138 atoms, 2 k-points, 15 steps) and 21 min (230 atoms, 6 k-points, 10 steps) on 32 vCPUs (AMD EPYC).", "r²SCAN+U single point with band energies, 2 runs (spin-polarised): 14 s (46 atoms, 12 k-points, bands at 1 k-point) and 11 min (138 atoms, 6 k-points, bands at 14 k-points, cell with vacuum) on 16 vCPUs (AMD EPYC).", "r²SCAN+U single point with band energies (230 atoms, 6 k-points, bands at 14 k-points, spin-polarised, cell with vacuum): 31 min on 32 vCPUs (AMD EPYC).", "r²SCAN+U single point, unfinished (230 atoms, 18 k-points, spin-polarised, cell with vacuum): 73 min on 32 vCPUs (Intel Xeon).", "r²SCAN+U single point, with its SCF unconverged, 5 runs (230 atoms, spin-polarised, cell with vacuum): from 51 min (4 k-points) to 9.1 h (6 k-points) on 32 vCPUs, summing to 18 h.", "r²SCAN+U single point, out of memory, 3 runs (230 atoms, spin-polarised, cell with vacuum): from 40 s (6 k-points) to 44 s (4 k-points) on 32 vCPUs (Intel Xeon), summing to 2.1 min.", "r²SCAN+U relaxation in a fixed cell, unconverged (230 atoms, 6 k-points, spin-polarised, cell with vacuum, 51 steps): 3.7 h on 32 vCPUs (Intel Xeon).", "HSE06 single point with band energies, 2 runs (46 atoms, 12 k-points, bands at 4 k-points, spin-polarised): 2.5 to 3.0 min each on 32 vCPUs (AMD EPYC).", "PBEsol+U single point, 2 runs (46 atoms, 3 k-points, spin-polarised): 14 to 22 s each on 4 vCPUs (AMD EPYC).", "PBEsol+U search for the lowest filling of the orbitals (46 atoms, 3 k-points, spin-polarised, light settings): 2.6 min on 4 vCPUs (AMD EPYC).", "Together these used 1029 vCPU-hours.", "These runs were for 6 cuts of its faces together."]}}